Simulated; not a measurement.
{"formula": "Cu12Sb4S13", "space_group": "I-43m", "property": "the band gap in LAK, TASK, mTASK or HLE17, semilocal stand-ins for a hybrid", "method": {"name": "a meta-GGA made for gaps, starting from the crystal as relaxed in r²SCAN", "program": "VASP 6.6.1", "settings": {"functional": "mTASK"}, "run_in": "mTASK", "in_general": "Each meta-GGA is self-consistent on the ground state's structure and magnetic order, without spin–orbit coupling. In our tests against measured gaps, mean errors for s–p semiconductors and wide-gap insulators were: TASK +0.1 and −0.5 eV, mTASK +0.4 and +0.5, LAK −0.2 and −2.4, HLE17 −0.3 and −1.7, and r²SCAN −0.6 and −2.5. All were low for oxides with empty d shells, and TASK averaged −0.7 in oxides and fluorides. VASP gives the levels, and our own scripts find the band edges. Any check in GPAW calls Libxc through a wrapper of our own for LAK and HLE17, and makes some of its PAW files afresh.", "caveats": ["The ground state's runs didn't search the filling of the open d or f shell, so a state of lower energy, perhaps with a gap, may have been missed."]}, "structure": {"cell": {"a": 10.306}, "sites": [["Cu", "12d", 0.25, 0.5, 0], ["Cu", "12e", 0.2222, 0, 0], ["Sb", "8c", 0.2286, 0.2286, 0.2286], ["S", "2a", 0, 0, 0], ["S", "24g", 0.1163, 0.1163, 0.635]], "relaxed_in": "r²SCAN", "starting_structure": "a measured one from the Crystallography Open Database"}, "values": {"band_gap_in_mTASK_in_eV": 0, "excess_of_the_least_direct_gap_over_the_band_gap_in_mTASK_in_eV": null}, "notes_on_the_results": {"notes": ["Band gap in mTASK, by VASP, on the structure and in the magnetic order that r²SCAN gave: none, so it is a metal. It is a half-metal, with a gap of 1.93 eV in the majority spin. It keeps the ground state's symmetry and order of moments, so a gapped state with the orbitals or the charges ordered otherwise would be missed.", "Band gap in r²SCAN itself, by our DFT code in the ground state: none, so it is a metal.", "Moments within atomic spheres in mTASK: Cu 0.05 to 0.17 μB (r²SCAN has 0.04 to 0.15)."]}, "run_times": {"this_calculation": ["VASP, mTASK ground state and band-edge search, including its r²SCAN start (29 atoms, 4×4×4 k-mesh, spin-polarised): 75 min on 16 vCPUs (AMD EPYC)."]}}